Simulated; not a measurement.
{"formula": "Mg2MnNb2O8", "space_group": "C2/c", "property": "effective masses", "method": {"name": "r²SCAN+U without spin–orbit coupling or phonons, as the bare bands' conductivity masses, averaged over each edge's carriers at 300 K", "program": "The DFT code and BoltzTraP2 26.3.1"}, "notes": ["A carrier's mass is the harmonic mean over directions.", "The distance to the next band is the least at one k-point, among the states within 0.1 eV of the edge.", "The moments are held in their order, which a real crystal may have lost at 300 K. Another order, even of nearly the same energy, can halve or double a heavy mass.", "Values are capped at 50 mₑ. A heavier mass is only rough, and the interpolation's noise can make it far too light.", "These masses can depend strongly on the U, and with the same U two codes differed by a quarter in one of our tests. Real carriers in such a crystal may hop as small polarons, which are left out.", "Coordinates of k are in the reciprocal axes of the conventional cell.", "The remaining notes are on the crystal's structure and ground state.", "In our tests on oxides of divalent Mn or Ni, the gap in r²SCAN with a U was mostly too narrow, by up to 1.8 eV.", "r²SCAN+U can choose the wrong magnetic order, or give one to a crystal that really has none."], "caution": "Some of these results are doubtful; see the notes after them.", "values": {"electron_mass_mₑ": 7.0, "electron_masses_by_direction_mₑ": {"at 9° from the normal to the ab plane": 3.4, "at 9° from a": 9.3, "along b": "over 50"}, "electron_density_of_states_mass_mₑ": 9.5, "effective_density_of_conduction_states_at_300_K_per_cm3": 7.3e+20, "conduction_bottom_at": "zone-boundary point k = (0, 0, 0.5)", "distance_to_the_next_conduction_band_of_its_spin_eV": 0.01, "hole_mass_mₑ": 18, "hole_masses_by_direction_mₑ": {"along c": 8.1, "along b": 37, "along a": "over 50"}, "hole_density_of_states_mass_mₑ": 11, "effective_density_of_valence_states_at_300_K_per_cm3": 9.3e+20, "valence_top_at": "zone-boundary point k = (1, 0, −0.5)", "distance_to_the_next_valence_band_of_its_spin_eV": 0.22}, "structure": {"cell": {"a": 19.225, "b": 5.977, "c": 5.154, "beta": 90.16}, "sites": [["Mg", "8f", 0.2295, 0.14, 0.2531], ["Mn", "4e", 0, 0.1639, 0.25], ["Nb", "8f", 0.1178, 0.3303, 0.759], ["O", "8f", 0.0609, 0.125, 0.9082], ["O", "8f", 0.0729, 0.3944, 0.4275], ["O", "8f", 0.1885, 0.3945, 0.0439], ["O", "8f", 0.1916, 0.1456, 0.6154]], "relaxed_in": "r²SCAN+U (U = 1.7 eV on Mn)", "starting_structure": "a calculated one from the Materials Project"}, "ground_state": {"method": "r²SCAN+U", "program": "dft", "energy_above_hull_meV_per_atom": 4, "magnetic_order": "antiferromagnetic"}, "notes_on_the_results": {"notes": ["Electrons, whose edge lies at the zone-boundary point k = (0, 0, 0.5): 3.35 mₑ at 9° from the normal to the ab plane, 9.27 at 9° from a and 52 along b, with a harmonic mean of 7.04. Their density-of-states mass, with all bands and valleys, is 9.50 mₑ. At the edge's own wavevector, the next band of its spin lies 0.12 eV higher. Among the states within 0.1 eV of the edge, that vertical distance falls to about 0.01 eV.", "Holes, whose edge lies at the zone-boundary point k = (1, 0, −0.5): 8.11 mₑ along c, 36.7 along b and 62 along a, with a harmonic mean of 18.0. Their density-of-states mass, with all bands and valleys, is 11.1 mₑ. At the edge's own wavevector, the next band of its spin lies 0.33 eV lower. Among the states within 0.1 eV of the edge, that vertical distance falls to about 0.22 eV."], "on_the_method": {"known_error": "We have no test on magnets or on bands as narrow as its electrons' and holes', whose masses depend strongly on the functional and the U, and whose real carriers often hop as small polarons."}}, "run_times": {"this_property": ["r²SCAN+U single point with band energies, 4 runs (26 atoms, 128 k-points, spin-polarised): from 50 s (bands at 57 k-points) to 2.6 min (bands at 289 k-points) on 16 vCPUs (AMD EPYC), summing to 8.3 min.", "BoltzTraP2, band interpolation and Boltzmann transport (26 atoms, 12 bands, 310 irreducible k-points): 7 s on 4 vCPUs (Intel Xeon).", "Together these used 2.2 vCPU-hours."]}}